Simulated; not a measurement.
{"formula": "Cs2RbAg3P2", "space_group": "R-3m", "property": "Bader charges", "method": {"name": "r²SCAN+rVV10, with Bader's analysis of the density", "program": "our DFT code", "known_error": "In our tests on over 100 crystals, our DFT code's and VASP's mean charges of an element differed by 0.01 e in the median, and by about 0.3 e at most, in perchlorates, where our DFT code's match a calculation with all the electrons."}, "notes": ["A Bader charge is not an oxidation state: in a salt it's usually smaller, and in an alloy it also counts how the atoms share the space.", "Our own script averages the atoms' charges, and gives any maximum of the density on a bond between two like atoms of a non-metal or metalloid to those atoms.", "The remaining notes are on the crystal's structure and ground state.", "The gap in r²SCAN+rVV10 is typically 20 to 30% too narrow, by our tests."], "values": {"mean_charges_e": {"Cs": 0.7, "Rb": 0.8, "Ag": -0.1, "P": -0.96}, "mean_basin_volumes_Å3": {"Cs": 35.6, "Rb": 30.6, "Ag": 25.3, "P": 31.9}}, "structure": {"cell": {"a": 6.269, "c": 21.303}, "sites": [["Cs", "6c", 0, 0, 0.4071], ["Rb", "3a", 0, 0, 0], ["Ag", "9d", 0.5, 0, 0.5], ["P", "6c", 0, 0, 0.2437]], "relaxed_in": "r²SCAN+rVV10", "starting_structure": "a calculated one, made by putting other elements into a structure from the Materials Project or the Crystallography Open Database and relaxing it with the learned potential PET-OMat"}, "ground_state": {"method": "r²SCAN+rVV10", "program": "our DFT code", "energy_above_hull_meV_per_atom": 33, "magnetic_order": "none"}, "run_times": {"this_property": ["Our DFT code, r²SCAN+rVV10 single point with Bader charges (8 atoms, 196 k-points): 37 s on 4 vCPUs (Intel Xeon)."]}}